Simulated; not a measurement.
{"formula": "BaAg2Ga2", "space_group": "I4/mmm", "property": "electric field gradients and quadrupole couplings", "method": {"name": "r²SCAN", "program": "dft", "known_error": "In our tests on 74 crystals, 83 quadrupole couplings of various elements lay typically 10% from the measured ones, and within 25% four times in five, though small ones can be far off."}, "notes": ["The gradients are for atoms at rest. Vzz is the tensor's principal value of largest size. A coupling is the size of eQVzz/h, for the isotope's tabulated quadrupole moment Q (Stone, IAEA, INDC(NDS)-0833, 2021)."], "caution": "Some of these results are doubtful; see the notes after them.", "values": {"sites": {"Ba": {"Vzz_1e21_V_per_m2": -0.38, "asymmetry": 0.0, "isotope": "137Ba", "quadrupole_coupling_size_MHz": 2.17, "highest_NQR_line_MHz": 1.09}, "Ag": {"Vzz_1e21_V_per_m2": 9.14, "asymmetry": 0.0}, "Ga": {"Vzz_1e21_V_per_m2": -0.88, "asymmetry": 0.0, "Vzz_axis": "along c (towards a neighbouring Ga)", "isotope": "69Ga", "quadrupole_coupling_size_MHz": 3.66, "highest_NQR_line_MHz": 1.83}}}, "structure": {"cell": {"a": 4.861, "c": 9.914}, "sites": [["Ba", "2a", 0, 0, 0], ["Ag", "4d", 0, 0.5, 0.25], ["Ga", "4e", 0, 0, 0.3713]], "relaxed_in": "r²SCAN", "starting_structure": "a calculated one from the Open Quantum Materials Database"}, "ground_state": {"method": "r²SCAN", "program": "dft", "energy_above_hull_meV_per_atom": 29, "magnetic_order": "none"}, "notes_on_the_results": {"notes": ["By Löwdin's projections, Ga's p orbital along the axis of Vzz holds 0.78 electrons, and the two across it 0.81 each on average. These counts move charge from anions to cations, so they compare only between sites with like neighbours, and to about 0.03 electron. In our tests an imbalance of under 0.2 electron followed the gradient poorly.", "At Ba and Ag, a coarser mesh of k-points may change the gradient by up to a quarter, or by 0.04 × 10²¹ V/m² where it is small."]}, "run_times": {"this_property": ["r²SCAN single point with electric field gradients, 2 runs (5 atoms): 18 s (1,600 k-points) and 34 s (3,456 k-points) on 4 vCPUs (AMD EPYC).", "r²SCAN single point (5 atoms, 800 k-points): 13 s on 4 vCPUs (AMD EPYC).", "Together these used 4.3 vCPU-minutes."]}}